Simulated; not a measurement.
{"molecule": "RhMe(CO)4", "what": "How tetracarbonyl(methyl)rhodium ionises, takes up an electron and breaks into ions, in the gas", "formula": "C5H3O4Rh", "ligands": {"Me": "methyl", "CO": "carbonyl"}, "about": "Each species is calculated as one molecule in vacuum, in its lowest form found. Molecules are chosen to fill series, and some have never been made.", "series": ["The ions of MMe(CO)4, in the gas", "The ions of Rh(CO)4X, in the gas", "The ions of RhMe(CO)ₙ, in the gas", "Ions by the loss of Me from MMe(CO)4, in the gas", "Ions by the loss of X from Rh(CO)4X, in the gas", "Ions by the loss of Me from RhMe(CO)ₙ, in the gas", "Ions by the loss of CO from MMe(CO)4, in the gas", "Ions by the loss of CO from Rh(CO)4X, in the gas", "Ions by the loss of CO from RhMe(CO)ₙ, in the gas"], "method": {"program": "PySCF 2.15.1, with density fitting. Our own code converges most of its orbitals, by direct minimisation, moves the atoms, and does some of its sums in a faster order.", "structures": "Relaxed in ωB97X-D3(BJ) and def2-TZVP (def2-SVP on C and H past 12 atoms), with core potentials beyond Kr, and with diffuse s and p functions for an anion. Differences of its forces gave the harmonic vibrations. Hirshfeld's charges and spins rest on spherical, spin-restricted Hartree–Fock atoms in their ground configurations, with fractional fillings.", "search": "A neutral's shapes, conformers and spins were searched with the learned potential OrbMol-v2, and then with DFT. Each ion was relaxed in its likely spins, first in def2-SVP, from the neutral's structure, from forms that the potential proposed and, with up to 8 atoms, from stretched and bent ones. It's the lowest form that any start reached, even if its bonds changed. Other isomers weren't searched for, and may lie lower. A second search for RhMe(CO)4⁻ started with a neutral ligand pulled off. For RhMe(CO)4⁻, a low form with other bonds that the search had passed over was then tried in ωB97M-V. Whatever its spin, such a further form is given only if, with the shared terms, it's over 0.05 eV below the first in ωB97M-V, and below it in another functional too.", "energies": "Differences of single points on those structures, with all electrons and scalar relativity (X2C), in x2c-TZVPPall with diffuse s, p and d functions (on H, x2c-TZVPall with a diffuse s). Each electronic state is the lowest found in ωB97X-D3(BJ), and the other methods start from it. Open shells are unrestricted, and so is a singlet where that was found to lower it. The main method is ωB97M-V, whose VV10 term is added after convergence, and B2GP-PLYP is a double hybrid. Each species has the spin that is lowest in ωB97M-V, unless all three other functionals put another lower. PBE0, and r²SCAN more so, tend to spread a hole or an extra electron too widely, which makes such ions too stable. An anion counts only if it holds its electron, in ωB97M-V and at its own structure, since the energy of one that doesn't depends on the basis.", "shared_terms": "Every method's value includes the same spin–orbit shift, from two-component X2C with Boettger's screening, in a split-valence basis, with 30% exact and 70% non-collinear Slater exchange, whose spin part is scaled where a transition metal's spin would otherwise change. In tests that scaling itself lowered a state by up to 0.14 eV (2% of an ionisation energy), and which states had it isn't recorded. The shift can also miss much of a degenerate level's lowering, which matters most in small radicals of heavy metals. Adiabatic values and thresholds are for 0 K, with the same unscaled zero-point energies. Vertical ones have none. An affinity is positive where the anion lies below the neutral.", "neutrals_whose_search_was_refined_in_PBE0-D3(BJ)_in_dft": ["Rh(CO)4", "CH3", "CO"]}, "checks_against_measurements": ["On 24 measured vertical ionisation energies of transition metals' compounds (d⁰ and d¹⁰ halides and oxides, metallocenes and two carbonyls), ωB97M-V is off by a mean of 0.22 eV (2.3%), which passes the limit of 5% that was set beforehand, as do its trends. It had no case like this one, so this counts as unchecked.", "On 23 measured adiabatic ionisation energies of transition metals' compounds (small oxides, carbonyls, Cp compounds and three monofluorides), ωB97M-V is off by a mean of 0.22 eV (2.9%), which passes the limit of 5% that was set beforehand, as do its trends. It had no case like this one, so this counts as unchecked.", "On 36 measured adiabatic electron affinities of transition metals' compounds (mostly oxides and carbonyls, with only two halides), ωB97M-V is off by a mean of 0.20 eV (9.8%), which passes the limit of 12% that was set beforehand, as do its trends. It had no case like this one, so this counts as unchecked.", "On 14 measured vertical detachment energies (two thirds of them of metal halides' closed-shell anions), ωB97M-V is off by a mean of 0.13 eV (2.7%), but that is too few to judge. It gave no value for 1 more. Its mean signed error is -2.0%, and its largest is 0.22 eV. Its differences between related molecules are 17% off, and 5 of the 5 that are clearly not zero have the right sign. The other methods' mean errors are PBE0-D3(BJ) 11.1% on 14, r²SCAN-D4 15.0% on 14, B2GP-PLYP-D3(BJ) 5.4% on 14, CCSD(T) 1.2% on 14.", "On 16 measured thresholds of dissociative ionisation (of halomethanes, three hydrides and three carbonyls), ωB97M-V is off by a mean of 0.25 eV (2.1%), which passes the limit of 3% that was set beforehand, as do its trends. It had no case like this one, so this counts as unchecked.", "Vertical affinities and the other thresholds have no check of their own."], "check_of_the_search": "120 of these molecules, of up to 25 atoms, were drawn at random and calculated again from other starts, with twice the search. Of 63 main-group ones, 59 kept their ionisation energies and adiabatic affinity within 0.05 eV (about 0.5% of an ionisation energy), and in 1 a value changed by over 0.2 eV or only one search found the ion. Of 57 with a transition metal, 54 kept their ionisation energies and adiabatic affinity within 0.05 eV (about 0.5% of an ionisation energy), and in none a value changed by over 0.2 eV or only one search found the ion.", "check_in_a_second_code": "Psi4 1.11 repeated ωB97M-V's single points for 56 small molecules drawn at random, from its own first guess and with no search for the electronic state. Of 99 adiabatic ionisation energies and affinities, 88 agree within 0.02 eV (about 0.2% of an ionisation energy, or 1% of an affinity), and 9 differ by over 0.1 eV. In 8 of those Psi4's total energies are the higher, as they would be if it stopped in a higher state. The median difference is 0.3 meV. ", "doubts": ["Some of these results are doubtful; see the notes after them."], "ionisation": {"vertical_ionisation_energy": {"eV": {"ωB97M-V": 8.67, "PBE0-D3(BJ)": 8.77, "r²SCAN-D4": 8.85, "B2GP-PLYP-D3(BJ)": 9.01}, "agreement": "They agree on its sign, and span 0.34 eV (4% of ωB97M-V's).", "of_which_eV": {"spin–orbit": -0.07}}, "adiabatic_ionisation_energy": {"eV": {"ωB97M-V": 7.65, "PBE0-D3(BJ)": 7.84, "r²SCAN-D4": 8.02, "B2GP-PLYP-D3(BJ)": 8.11}, "agreement": "They agree on its sign, and span 0.46 eV (6% of ωB97M-V's).", "of_which_eV": {"zero-point": 0.0, "spin–orbit": 0.0}}, "the_ion's_relaxation_from_the_neutral's_structure_in_ωB97M-V_eV": -1.08, "the_orbital_that_is_emptied_in_ωB97M-V": {"percent_on": {"Rh 4d": 57, "C 2p": 16, "C 2s": 12, "O 2p": 11}, "rms_radius_Å": 1.6, "without_that_electron_it_is_a": "doublet"}}, "attachment": {"adiabatic_electron_affinity": {"eV": {"ωB97M-V": 0.47, "PBE0-D3(BJ)": 0.72, "r²SCAN-D4": 0.92, "B2GP-PLYP-D3(BJ)": 0.56}, "agreement": "They agree on its sign, and span 0.45 eV (96% of ωB97M-V's).", "of_which_eV": {"zero-point": 0.1, "spin–orbit": 0.0}}, "anion's_vertical_detachment_energy": {"eV": {"ωB97M-V": 1.46, "PBE0-D3(BJ)": 1.71, "r²SCAN-D4": 1.78, "B2GP-PLYP-D3(BJ)": 1.48}, "agreement": "They agree on its sign, and span 0.32 eV (22% of ωB97M-V's).", "of_which_eV": {"spin–orbit": 0.0}}, "the_extra_electron's_orbital_in_the_relaxed_anion_in_ωB97M-V": {"percent_on": {"C 2p": 51, "O 2p": 20, "Rh 4d": 16, "C 2s": 9, "beyond the free atoms' filled and partly filled shells": 4}, "rms_radius_Å": 2.2, "without_that_electron_it_is_a": "singlet"}, "notes": ["At the neutral's structure, RhMe(CO)4⁻ isn't bound in these calculations, so no vertical affinity is given."]}, "breaking": {"a_threshold_is": "The least energy that an electron has to bring, for two parts at rest in their lowest forms. An ion can appear later than that, since no barrier or rate of breaking is calculated, and attachment happens only at the molecule's resonances, which aren't calculated either. A negative threshold means that the step gives out energy. To break a bond into neutrals or an ion pair, an electron usually has to excite the molecule first, which can take several eV more than the energy given. Only the breaks that are listed were calculated, and another, such as one within a ligand or the loss of H2 or HX, may need less.", "breaks": [{"parts": [{"species": "Rh(CO)4", "name": "tetracarbonylrhodium", "spins": {"Rh(CO)4": "doublet", "Rh(CO)4⁺": "singlet", "Rh(CO)4⁻": "singlet"}, "in_ωB97M-V_eV": {"adiabatic ionisation energy": 6.41, "adiabatic electron affinity": 2.56}}, {"species": "CH3", "name": "methyl radical", "spins": {"CH3": "doublet", "CH3⁺": "singlet", "CH3⁻": "singlet"}, "in_ωB97M-V_eV": {"adiabatic ionisation energy": 9.74, "adiabatic electron affinity": 0.05}}], "thresholds": [{"bond dissociation energy at 0 K": "RhMe(CO)4 → Rh(CO)4 + CH3", "eV": {"ωB97M-V": 2.04, "PBE0-D3(BJ)": 1.91, "r²SCAN-D4": 1.83, "B2GP-PLYP-D3(BJ)": 2.09}, "agreement": "They agree on its sign, and span 0.26 eV (13% of ωB97M-V's).", "of_which_eV": {"zero-point": -0.23, "spin–orbit": 0.0}}, {"dissociative ionisation": "e⁻ + RhMe(CO)4 → Rh(CO)4⁺ + CH3 + 2 e⁻", "eV": {"ωB97M-V": 8.45, "PBE0-D3(BJ)": 8.61, "r²SCAN-D4": 8.81, "B2GP-PLYP-D3(BJ)": 8.85}, "agreement": "They agree on its sign, and span 0.40 eV (5% of ωB97M-V's).", "of_which_eV": {"zero-point": -0.17, "spin–orbit": 0.01}, "dissociation_energy_of_RhMe(CO)4⁺_into_these_in_ωB97M-V_eV": 0.8}, {"dissociative ionisation": "e⁻ + RhMe(CO)4 → Rh(CO)4 + CH3⁺ + 2 e⁻", "eV": {"ωB97M-V": 11.78, "PBE0-D3(BJ)": 11.9, "r²SCAN-D4": 11.98, "B2GP-PLYP-D3(BJ)": 11.87}, "agreement": "They agree on its sign, and span 0.20 eV (2% of ωB97M-V's).", "of_which_eV": {"zero-point": -0.19, "spin–orbit": 0.0}, "dissociation_energy_of_RhMe(CO)4⁺_into_these_in_ωB97M-V_eV": 4.12}, {"dissociative attachment": "e⁻ + RhMe(CO)4 → Rh(CO)4⁻ + CH3", "eV": {"ωB97M-V": -0.52, "PBE0-D3(BJ)": -0.79, "r²SCAN-D4": -1.08, "B2GP-PLYP-D3(BJ)": -1.1}, "agreement": "They agree on its sign, and span 0.58 eV (112% of ωB97M-V's).", "of_which_eV": {"zero-point": -0.23, "spin–orbit": 0.0}, "dissociation_energy_of_RhMe(CO)4⁻_into_these_in_ωB97M-V_eV": -0.05}, {"dissociative attachment": "e⁻ + RhMe(CO)4 → Rh(CO)4 + CH3⁻", "eV": {"ωB97M-V": 1.99, "PBE0-D3(BJ)": 1.98, "r²SCAN-D4": 1.96, "B2GP-PLYP-D3(BJ)": 2.14}, "agreement": "They agree on its sign, and span 0.18 eV (9% of ωB97M-V's).", "of_which_eV": {"zero-point": -0.26, "spin–orbit": 0.0}, "dissociation_energy_of_RhMe(CO)4⁻_into_these_in_ωB97M-V_eV": 2.45}, {"ion pair": "e⁻ + RhMe(CO)4 → Rh(CO)4⁺ + CH3⁻ + e⁻", "eV": {"ωB97M-V": 8.4, "PBE0-D3(BJ)": 8.68, "r²SCAN-D4": 8.94, "B2GP-PLYP-D3(BJ)": 8.9}, "agreement": "They agree on its sign, and span 0.54 eV (6% of ωB97M-V's).", "of_which_eV": {"zero-point": -0.21, "spin–orbit": 0.01}}]}, {"parts": [{"species": "RhMe(CO)3", "name": "tricarbonyl(methyl)rhodium", "spins": {"RhMe(CO)3": "singlet", "RhMe(CO)3⁺": "doublet", "RhMe(CO)3⁻": "doublet"}, "in_ωB97M-V_eV": {"adiabatic ionisation energy": 8.05, "adiabatic electron affinity": 0.84}}, {"species": "CO", "name": "carbon monoxide", "spins": {"CO": "singlet", "CO⁺": "doublet"}, "in_ωB97M-V_eV": {"adiabatic ionisation energy": 14.21}, "notes": ["No form of CO⁻ was found that holds its electron and lies less than 1 eV above CO, in ωB97X-D3(BJ) and without zero-point energy."]}], "thresholds": [{"bond dissociation energy at 0 K": "RhMe(CO)4 → RhMe(CO)3 + CO", "eV": {"ωB97M-V": 0.45, "PBE0-D3(BJ)": 0.64, "r²SCAN-D4": 0.82, "B2GP-PLYP-D3(BJ)": 0.74}, "agreement": "They agree on its sign, and span 0.37 eV (82% of ωB97M-V's).", "of_which_eV": {"zero-point": -0.1, "spin–orbit": 0.0}}, {"dissociative ionisation": "e⁻ + RhMe(CO)4 → RhMe(CO)3⁺ + CO + 2 e⁻", "eV": {"ωB97M-V": 8.5, "PBE0-D3(BJ)": 8.89, "r²SCAN-D4": 9.24, "B2GP-PLYP-D3(BJ)": 9.23}, "agreement": "They agree on its sign, and span 0.74 eV (9% of ωB97M-V's).", "of_which_eV": {"zero-point": -0.09, "spin–orbit": -0.02}, "dissociation_energy_of_RhMe(CO)4⁺_into_these_in_ωB97M-V_eV": 0.84}, {"dissociative ionisation": "e⁻ + RhMe(CO)4 → RhMe(CO)3 + CO⁺ + 2 e⁻", "eV": {"ωB97M-V": 14.66, "PBE0-D3(BJ)": 14.62, "r²SCAN-D4": 14.65, "B2GP-PLYP-D3(BJ)": 14.76}, "agreement": "They agree on its sign, and span 0.14 eV (1% of ωB97M-V's).", "of_which_eV": {"zero-point": -0.09, "spin–orbit": 0.0}, "dissociation_energy_of_RhMe(CO)4⁺_into_these_in_ωB97M-V_eV": 7.01}, {"dissociative attachment": "e⁻ + RhMe(CO)4 → RhMe(CO)3⁻ + CO", "eV": {"ωB97M-V": -0.39, "PBE0-D3(BJ)": -0.45, "r²SCAN-D4": -0.45, "B2GP-PLYP-D3(BJ)": -0.26}, "agreement": "They agree on its sign, and span 0.19 eV (49% of ωB97M-V's).", "of_which_eV": {"zero-point": -0.14, "spin–orbit": 0.0}, "dissociation_energy_of_RhMe(CO)4⁻_into_these_in_ωB97M-V_eV": 0.07}, {"ion pair": "e⁻ + RhMe(CO)4 → RhMe(CO)3⁻ + CO⁺ + e⁻", "eV": {"ωB97M-V": 13.82, "PBE0-D3(BJ)": 13.52, "r²SCAN-D4": 13.39, "B2GP-PLYP-D3(BJ)": 13.77}, "agreement": "They agree on its sign, and span 0.43 eV (3% of ωB97M-V's).", "of_which_eV": {"zero-point": -0.13, "spin–orbit": 0.0}}]}], "notes": ["In ωB97M-V the lowest dissociative ionisation here is e⁻ + RhMe(CO)4 → Rh(CO)4⁺ + CH3 + 2 e⁻, at 8.45 eV. It's the lowest in the other methods too.", "In ωB97M-V the lowest dissociative attachment here is e⁻ + RhMe(CO)4 → Rh(CO)4⁻ + CH3, at -0.52 eV. It's the lowest in the other methods too.", "In ωB97M-V the form found of RhMe(CO)4⁻ lies 0.05 eV above Rh(CO)4⁻ and CH3, so it's at best metastable, and a loose complex of those would be lower."]}, "structures": [{"species": "RhMe(CO)4", "spin": "singlet", "spins_relaxed": ["singlet", "triplet"], "starts_relaxed": {"by the learned potential": 22, "by DFT": 2}, "in_ωB97X-D3(BJ)": {"parts": [{"part": "Rh", "count": 1, "Hirshfeld_charge_e": 0.21}, {"part": "Me", "count": 1, "distances_Å": {"Rh–C": 2.133}, "Hirshfeld_charge_e": -0.15}, {"part": "CO", "count": 3, "distances_Å": {"Rh–C": 1.963}, "Hirshfeld_charge_e": -0.02}, {"part": "CO", "count": 1, "distances_Å": {"Rh–C": 1.959}, "Hirshfeld_charge_e": 0.0}], "angles_degrees": {"C–Rh–C": [84, 96, 119, 180]}, "zero_point_energy_eV": 1.889, "atoms_Å": "Rh 0.000 0.000 0.000; C 0.742 -0.237 -1.986; H 1.729 0.236 -2.084; H 0.839 -1.303 -2.233; H 0.058 0.229 -2.708; C -1.551 -0.991 -0.683; O -2.414 -1.570 -1.146; C 1.617 -0.991 0.504; O 2.571 -1.571 0.723; C 0.140 1.919 -0.395; O 0.246 3.012 -0.689; C -0.682 0.213 1.825; O -1.078 0.336 2.881"}}, {"species": "RhMe(CO)4⁺", "spin": "doublet", "⟨S²⟩_in_ωB97M-V": 0.75, "starts_relaxed": {"by the learned potential": 22, "by DFT": 2}, "in_ωB97X-D3(BJ)": {"parts": [{"part": "Rh", "count": 1, "Hirshfeld_charge_e": 0.38, "Hirshfeld_spin": 0.75}, {"part": "Me", "count": 1, "distances_Å": {"Rh–C": 2.096}, "Hirshfeld_charge_e": -0.04, "Hirshfeld_spin": 0.03}, {"part": "CO", "count": 2, "distances_Å": {"Rh–C": 2.003}, "Hirshfeld_charge_e": 0.17, "Hirshfeld_spin": 0.06}, {"part": "CO", "count": 1, "distances_Å": {"Rh–C": 2.048}, "Hirshfeld_charge_e": 0.16, "Hirshfeld_spin": 0.09}, {"part": "CO", "count": 1, "distances_Å": {"Rh–C": 2.076}, "Hirshfeld_charge_e": 0.15, "Hirshfeld_spin": 0.02}], "angles_degrees": {"C–Rh–C": [85, 90, 95, 96, 97, 164, 173]}, "zero_point_energy_eV": 1.887, "atoms_Å": "Rh 0.000 0.000 0.000; C 0.757 -0.226 -1.941; H 1.733 0.264 -2.058; H 0.869 -1.312 -2.085; H 0.070 0.177 -2.697; C -1.778 -0.336 -0.860; O -2.764 -0.492 -1.374; C 1.919 -0.130 0.560; O 3.005 -0.171 0.844; C -0.017 2.033 -0.250; O 0.007 3.133 -0.476; C -0.742 -0.039 1.938; O -1.143 -0.062 2.987"}}, {"species": "RhMe(CO)4⁻", "spin": "doublet", "⟨S²⟩_in_ωB97M-V": 0.76, "starts_relaxed": {"by the learned potential": 18, "by DFT": 4}, "in_ωB97X-D3(BJ)": {"parts": [{"part": "Rh", "count": 1, "Hirshfeld_charge_e": 0.18, "Hirshfeld_spin": 0.23}, {"part": "Me", "count": 1, "distances_Å": {"Rh–C": 2.187}, "Hirshfeld_charge_e": -0.28, "Hirshfeld_spin": 0.09}, {"part": "CO", "count": 1, "distances_Å": {"Rh–C": 1.944}, "Hirshfeld_charge_e": -0.18, "Hirshfeld_spin": 0.05}, {"part": "CO", "count": 2, "distances_Å": {"Rh–C": 1.917}, "Hirshfeld_charge_e": -0.18, "Hirshfeld_spin": 0.02}, {"part": "CO", "count": 1, "distances_Å": {"Rh–C": 2.151}, "Hirshfeld_charge_e": -0.36, "Hirshfeld_spin": 0.57}], "angles_degrees": {"C–Rh–C": [85, 88, 92, 96, 119, 120, 178]}, "zero_point_energy_eV": 1.787, "atoms_Å": "Rh 0.000 0.000 0.000; C 0.916 -0.219 -1.973; H 1.926 0.222 -1.985; H 1.004 -1.283 -2.251; H 0.314 0.287 -2.746; C -1.530 -0.910 -0.780; O -2.330 -1.457 -1.404; C 1.468 -1.013 0.702; O 2.406 -1.604 1.017; C 0.208 1.894 -0.206; O 0.408 3.010 -0.420; C -0.843 0.248 1.963; O -0.379 0.739 2.927"}}], "notes_on_the_results": {"doubts": ["ωB97M-V lies 0.39 eV outside the other functionals' range for e⁻ + RhMe(CO)4 → RhMe(CO)3⁺ + CO + 2 e⁻, so the main value is unsure. In smaller compounds of transition metals where it did so, CCSD(T) usually lay towards the others."]}, "run_times": ["search over shapes, conformers and spins, with the learned potential OrbMol-v2, 2 runs (11 to 13 atoms): 31 to 41 s each on 4 vCPUs (AMD EPYC).", "ωB97X-D3(BJ) relaxations of a neutral species, with its vibrations, and its single points in four functionals and with spin–orbit coupling, and its ions at that structure, its Hartree–Fock orbitals and its dipole in small fields, in PySCF, 3 runs (9 to 13 atoms): 879 to 1,570 s each on 8 vCPUs (AMD EPYC).", "search over the ions' shapes, conformers and spins, with the learned potential OrbMol-v2, 4 runs (4 to 13 atoms): 24 to 65 s each on 4 vCPUs (AMD EPYC).", "ωB97X-D3(BJ) relaxations of a cation, with its vibrations, and its single points in four functionals and with spin–orbit coupling, in PySCF, 3 runs (9 to 13 atoms): 752 to 1,171 s each on 8 vCPUs (AMD EPYC).", "ωB97X-D3(BJ) relaxations of an anion, with its vibrations, and its single points in four functionals and with spin–orbit coupling, in PySCF, 4 runs (9 to 13 atoms): 631 to 2,445 s each on 8 vCPUs (AMD EPYC, Intel Xeon).", "ωB97X-D3(BJ) relaxations of an anion, in PySCF (13 atoms): 260 s on 16 vCPUs (AMD EPYC).", "ωB97X-D3(BJ) relaxations of a neutral species, with its vibrations, and its single points in four functionals and with spin–orbit coupling, and its ions at that structure, its Hartree–Fock orbitals and its dipole in small fields, in PySCF, 2 runs (2 to 4 atoms): 21 to 35 s each on 4 vCPUs (AMD EPYC).", "ωB97X-D3(BJ) relaxations of a cation, with its vibrations, and its single points in four functionals and with spin–orbit coupling, in PySCF, 2 runs (2 to 4 atoms): 17 to 26 s each on 4 vCPUs (AMD EPYC).", "ωB97X-D3(BJ) relaxations of an anion, with its vibrations, and its single points in four functionals and with spin–orbit coupling, in PySCF (4 atoms): 29 s on 4 vCPUs (AMD EPYC).", "ωB97X-D3(BJ) relaxations of an anion, in PySCF (2 atoms): 14 s on 4 vCPUs (AMD EPYC)."]}